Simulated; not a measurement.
{"formula": "ScHf2Co2", "space_group": "P4/mbm", "property": "Bader charges", "method": {"name": "r²SCAN, with Bader's analysis of the density", "program": "our DFT code", "known_error": "In our tests on over 100 crystals, our DFT code's and VASP's mean charges of an element differed by 0.01 e in the median, and by about 0.3 e at most, in perchlorates, where our DFT code's match a calculation with all the electrons."}, "notes": ["A Bader charge is not an oxidation state: in a salt it's usually smaller, and in an alloy it also counts how the atoms share the space.", "Our own script averages the atoms' charges, and gives any maximum of the density on a bond between two like atoms of a non-metal or metalloid to those atoms.", "Electrons between the atoms, as in an electride, count as an atom's unless the density has a maximum there.", "The values leave out spin–orbit coupling.", "The remaining notes are on the crystal's structure and ground state.", "r²SCAN puts the magnetic metals Cr, Fe and Co too low in energy beside many of their compounds, so one that has been made can seem unstable, most of all where that element is among its competing phases.", "r²SCAN can give a metal moments that are too large, or that the real one lacks, and can choose the wrong order."], "structure": {"cell": {"a": 7.336, "c": 3.205}, "sites": [["Sc", "2a", 0, 0, 0], ["Hf", "4h", 0.158, 0.658, 0.5], ["Co", "4g", 0.3656, 0.8656, 0]], "relaxed_in": "r²SCAN", "starting_structure": "a calculated one from the Alexandria database"}, "values": {"mean_charges_e": {"Sc": 1.25, "Hf": 1.12, "Co": -1.74}, "mean_basin_volumes_Å3": {"Sc": 13.0, "Hf": 16.3, "Co": 20.4}}, "ground_state": {"method": "r²SCAN", "program": "our DFT code", "energy_above_hull_meV_per_atom": 161, "magnetic_order": "antiferromagnetic"}, "run_times": {"this_property": ["Our DFT code, r²SCAN single point with Bader charges (10 atoms, 500 k-points, spin-polarised): 69 s on 16 vCPUs (Intel Xeon)."]}}